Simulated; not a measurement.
{"formula": "Cr2PdPt9", "space_group": "P4/mmm", "property": "altermagnetism and spin splitting", "method": {"name": "r²SCAN", "program": "dft", "known_error": "Its classing of a given order agreed with a second analysis for all 137 antiferromagnets in our tests, so it is as sure as the calculated order and structure."}, "notes": ["The values leave out spin–orbit coupling.", "The remaining notes are on the crystal's structure and ground state.", "r²SCAN puts the magnetic metals Cr, Fe and Co too low in energy beside many of their compounds, so one that has been made can seem unstable, most of all where that element is among its competing phases.", "r²SCAN can give a metal moments that are too large, or that the real one lacks, and can choose the wrong order."], "values": {"is_altermagnet": false, "largest_spin_moment_within_a_sphere_μB": 3.13}, "structure": {"cell": {"a": 3.908, "c": 11.747}, "sites": [["Cr", "2g", 0, 0, 0.3321], ["Pd", "1a", 0, 0, 0], ["Pt", "1c", 0.5, 0.5, 0], ["Pt", "2e", 0, 0.5, 0.5], ["Pt", "2h", 0.5, 0.5, 0.3354], ["Pt", "4i", 0, 0.5, 0.1713]], "relaxed_in": "r²SCAN", "starting_structure": "a calculated one from the Alexandria database"}, "ground_state": {"method": "r²SCAN", "program": "dft", "energy_above_hull_meV_per_atom": 3, "magnetic_order": "antiferromagnetic"}, "notes_on_the_results": {"notes": ["In the calculated order, spins are opposed in all of the Cr–Cr pairs at 3.91 Å and in all at 3.94 Å. The real crystal's pattern can be another.", "It isn't an altermagnet, since a translation takes one spin's atoms to the other's, which makes the two spins' bands the same at every k-point. None of the orders that were searched is one."]}}